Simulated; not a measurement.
{"formula": "CaNiSi", "space_group": "P2_1/c", "property": "electric field gradients and quadrupole couplings", "method": {"name": "r²SCAN", "program": "our DFT code", "known_error": "In our tests on 74 crystals, 83 quadrupole couplings of various elements lay typically 10% from the measured ones, and within 25% four times in five, though small ones can be far off."}, "notes": ["The gradients are for atoms at rest. Vzz is the tensor's principal value of largest size. A coupling is the size of eQVzz/h, for the isotope's tabulated quadrupole moment Q (Stone, IAEA, INDC(NDS)-0833, 2021).", "The gradient at Ni is less sure than the known error says. In our repeats of gradients over 0.3 × 10²¹ V/m² that passed our other checks, our DFT code's and VASP's sizes differed by over a quarter at 17 of 48 sites of Ni and 12 of 44 of Ir, against 4% of all others."], "caution": "Some of these results are doubtful; see the notes after them.", "structure": {"cell": {"a": 5.905, "b": 5.929, "c": 7.291, "beta": 119.36}, "sites": [["Ca", "4e", 0.1978, 0.1392, 0.3903], ["Ni", "4e", 0.3862, 0.599, 0.3209], ["Si", "4e", 0.2762, 0.6421, 0.5723]], "relaxed_in": "r²SCAN", "starting_structure": "a calculated one, made by putting other elements into a structure from the Materials Project or the Crystallography Open Database and relaxing it with the learned potential PET-OMat"}, "values": {"sites": {"Ca": {"Vzz_1e21_V_per_m2": -1.14, "asymmetry": 0.36, "Vzz_axis": "at 16° to its shortest bond (to Ni)", "isotope": "43Ca", "quadrupole_coupling_size_MHz": 1.13, "highest_NQR_line_MHz": 0.239}, "Ni": {"Vzz_1e21_V_per_m2": -2.06, "asymmetry": 0.77, "isotope": "61Ni", "quadrupole_coupling_size_MHz": 8.08, "highest_NQR_line_MHz": 4.42}, "Si": {"Vzz_1e21_V_per_m2": -4.2, "asymmetry": 0.89}}}, "ground_state": {"method": "r²SCAN", "program": "our DFT code", "energy_above_hull_meV_per_atom": 0, "magnetic_order": "none"}, "notes_on_the_results": {"notes": ["At Ni and Si, a coarser mesh of k-points may change the gradient by up to a quarter, or by 0.04 × 10²¹ V/m² where it is small.", "Where the asymmetry is near 1, Vzz's sign and axis say little."]}, "run_times": {"this_property": ["Our DFT code, r²SCAN single point with electric field gradients, 2 runs (12 atoms): 12 s (420 k-points) and 22 s (864 k-points) on 16 vCPUs (AMD EPYC)."]}}